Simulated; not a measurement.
{"formula": "V2Cr3Si3", "space_group": "Ibam", "property": "magnetocrystalline anisotropy and orbital moments", "method": {"name": "r²SCAN with spin–orbit coupling, in the projected form, by second variation, summed by tetrahedra, without the spins' canting", "program": "dft", "known_error": "On 20 ferromagnetic metals in our tests, given their measured structures and orders, it had the measured easy direction for 16 and the anisotropy constant within a factor of two for 10, but another order can reverse its sign. r²SCAN has no unique form for spins that can tilt. On 60 random magnets with small cells, in the DFT code but with smearing, older PAW data and coarser k-meshes, the spin–orbit part in its multicollinear form, which we trust less, differed from the projected form's by a median of 21%, and had the other sign for 6."}, "notes": ["The anisotropy is for 0 K, and includes the dipolar energy. We haven't tested the orbital moments against measurements.", "The remaining notes are on the crystal's structure and ground state.", "r²SCAN puts the magnetic metals Cr, Fe and Co too low in energy beside many of their compounds, so one that has been made can seem unstable, most of all where that element is among its competing phases.", "r²SCAN can give a metal moments that are too large, or that the real one lacks, and can choose the wrong order."], "caution": "The crystal's structure or ground state is in some doubt; see the notes after the results.", "structure": {"cell": {"a": 9.324, "b": 9.311, "c": 4.683}, "sites": [["V", "8j", 0.223, 0.4247, 0], ["Cr", "4a", 0, 0, 0.25], ["Cr", "8j", 0.0744, 0.7267, 0], ["Si", "4b", 0.5, 0, 0.25], ["Si", "8j", 0.1683, 0.1653, 0]], "relaxed_in": "r²SCAN", "starting_structure": "a calculated one from the Materials Project"}, "values": {"anisotropy_constant_MJ_per_m3": 0.12, "anisotropy_energy_meV_per_magnetic_atom": 0.016, "easy_axis": "b", "hard_axis": "c", "direction_is_clear_of_the_k_point_error": true, "orbital_moments_μB": {"spins along b": {"V": -0.005, "Cr1": -0.006, "Cr2": -0.006}, "spins along a": {"V": -0.005, "Cr1": -0.007, "Cr2": -0.009}}}, "ground_state": {"method": "r²SCAN", "program": "dft", "energy_above_hull_meV_per_atom": 15, "magnetic_order": "antiferromagnetic"}, "notes_on_the_results": {"notes": ["In the calculated order, spins are opposed in all of the Cr1–Cr1 pairs at 2.34 Å and in all of the Cr2–V pairs at 2.64 Å. An element's sites are numbered as they come in the structure. The real crystal's pattern can be another.", "Spin–orbit coupling is added to the collinear state by second variation. In r²SCAN the spin moments within atomic spheres are V ±0.54, Cr1 ±2.04, Cr2 ±2.26 μB. The magnetic atoms are taken to be those of V, Cr1 and Cr2.", "The easiest direction is b. Spins along a cost 0.0156 meV per magnetic atom more, and along c, the hardest, 0.0637. The barrier between the first two is K = 0.123 MJ/m³, to within about 0.041 from the k-points and how they are summed.", "In meV per magnetic atom, the energy along a less that along b is made of +0.0130 from spin–orbit coupling in second variation with smearing, −0.0002 from removing the smearing and +0.0029 from the dipolar fields between the atoms (without a sample's shape). Half the change in each element's spin–orbit energy is V +0.0026, Cr +0.0096, Si +0.0004. That splits what two elements cause together equally between them, and would add up to the first part if second order were exact.", "Orbital moments are means over a site's atoms, projected on orthogonalised (Löwdin) atomic orbitals, in second variation, and positive where parallel to the atom's spin.", "The dipolar part is summed over the spin density of the run without spin–orbit coupling. It leaves out each atom's field on itself, taking an atom to be all the points that lie nearest to it. With touching spheres as the atoms, it would be +0.0032 meV per magnetic atom, in place of +0.0029.", "In its projected form, r²SCAN sees the spin density only along the direction that is being tested, so a tilt of the spins away from that direction has no exchange field. Symmetry lets the spins cant when they lie along some of these directions. The projected form leaves out the energy of that canting, which can exceed the whole anisotropy, and reverse its sign.", "The finest k-mesh has 1,536 points. The directions' energies are summed on it by tetrahedra, which have no smearing but converge more slowly with the k-mesh. The density, the spin and orbital moments and the elements' shares have a Gaussian smearing of 0.1 eV. The PAW data and the cutoff, of 528 eV, are the defaults of the DFT code.", "The remaining notes are on the crystal's structure and ground state.", "In its magnetic order, a distortion shifts atoms by up to 0.03 Å, which is averaged out in the structure that is given."]}, "run_times": {"this_property": ["r²SCAN single point (16 atoms, 192 k-points, spin-polarised): 96 s on 8 vCPUs (Intel Xeon).", "NumPy and SciPy, dipolar sum over the spin density: 11 s on 8 vCPUs (Intel Xeon).", "r²SCAN single point with force-theorem magnetic anisotropy, continued from the converged state (16 atoms, 192 k-points, 1,536-point k-mesh for the non-self-consistent bands, spin-polarised): 15 min on 8 vCPUs (Intel Xeon).", "Together these used 2.2 vCPU-hours."]}}